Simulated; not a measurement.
{"formula": "Nd3S4", "space_group": "I-43d", "property": "plasma frequency and Fermi velocity", "method": {"name": "r²SCAN", "program": "Our DFT code and BoltzTraP2 26.3.1", "known_error": "In our tests on 28 metals, its plasma frequencies missed the measured ones by 13% in the median and were mostly too high, most of all in the magnets Fe and FeSn, at 1.7 and 2.6 times the measured."}, "notes": ["BoltzTraP2 interpolated the bands from 35 irreducible k-points. The sums over the Fermi surface are at 300 K, without spin–orbit coupling. The plasma frequency is Drude's, unscreened. All electrons are taken to have one mean free path λ, which isn't calculated. Correlations that make electrons heavier are left out.", "The remaining notes are on the crystal's structure and ground state.", "Nd is calculated as trivalent, with its 4f electrons held in the core, so their moment and levels are left out. Its PAW file is pslibrary's, regenerated with an added f projector that was set by agreement with VASP."], "caution": "The crystal's structure or ground state is in some doubt; see the notes after the results.", "structure": {"cell": {"a": 8.588}, "sites": [["Nd", "12a", 0.375, 0, 0.25], ["S", "16c", 0.0739, 0.0739, 0.0739]], "relaxed_in": "r²SCAN", "starting_structure": "a calculated one from the Materials Project"}, "values": {"plasma_frequency_eV": 2.51, "rms_fermi_velocity_1e5_m_per_s": 2.78, "resistivity_times_mean_free_path_1e-16_ohm_m2": 22.8}, "ground_state": {"method": "r²SCAN", "program": "our DFT code", "energy_above_hull_meV_per_atom": 39, "magnetic_order_without_4f_moments": "none"}, "notes_on_the_results": {"notes": ["On their own k-mesh, these sums have 0.71 states per eV and atom at the Fermi level.", "The remaining notes are on the crystal's structure and ground state.", "Learned potentials relaxed some other structures of this formula and put them higher, and DFT didn't calculate them, so one may still be lower."]}, "run_times": {"this_property": ["Our DFT code, r²SCAN single point with band energies, 2 runs (14 atoms, 6×6×6 k-mesh): 20 s (bands at 20 k-points) and 24 s (bands at 35 k-points) on 4 vCPUs (AMD EPYC).", "Our DFT code, r²SCAN single point with band energies (14 atoms, 6×6×6 k-mesh, bands at 320 k-points): 26 s on 16 vCPUs (AMD EPYC).", "BoltzTraP2, band interpolation and Boltzmann transport, 2 runs (14 atoms, 5 bands): 3 s (20 irreducible k-points) and 4 s (35 irreducible k-points) on 4 vCPUs (Intel Xeon).", "Together these used 10 vCPU-minutes."]}}